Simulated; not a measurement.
{"formula": "CrWF6", "space_group": "R-3", "property": "Bader charges", "method": {"name": "r²SCAN+U (U = 1 eV on Cr and 3 eV on W), with Bader's analysis of the density", "program": "our DFT code", "known_error": "In our tests on over 100 crystals, our DFT code's and VASP's mean charges of an element differed by 0.01 e in the median, and by about 0.3 e at most, in perchlorates, where our DFT code's match a calculation with all the electrons."}, "notes": ["A Bader charge is not an oxidation state: in a salt it's usually smaller, and in an alloy it also counts how the atoms share the space.", "Our own script averages the atoms' charges, and gives any maximum of the density on a bond between two like atoms of a non-metal or metalloid to those atoms.", "The values leave out spin–orbit coupling.", "The remaining notes are on the crystal's structure and ground state.", "The gap in r²SCAN+U may be too narrow, but a U on Mo or W can also open a gap in a crystal that is really a metal.", "The magnetic orders were compared without spin–orbit coupling, which is strong on W, and can change which is lowest.", "r²SCAN+U can choose the wrong magnetic order, or give one to a crystal that really has none."], "caution": "The crystal's structure or ground state is in some doubt; see the notes after the results.", "values": {"mean_charges_e": {"Cr": 2.09, "W": 2.29, "F": -0.73}, "mean_basin_volumes_Å3": {"Cr": 7.5, "W": 13.7, "F": 13.7}}, "structure": {"cell": {"a": 5.065, "c": 13.957}, "sites": [["Cr", "3a", 0, 0, 0], ["W", "3b", 0, 0, 0.5], ["F", "18f", 0.0159, 0.3715, 0.7463]], "relaxed_in": "r²SCAN+U (U = 1 eV on Cr and 3 eV on W)", "starting_structure": "a calculated one from the Alexandria database"}, "ground_state": {"method": "r²SCAN+U", "program": "our DFT code", "energy_above_hull_meV_per_atom": 0, "magnetic_order": "ferrimagnetic", "kind_of_order_is_decided_in_this_method": false}, "notes_on_the_results": {"notes": ["The remaining notes are on the crystal's structure and ground state.", "The magnetic order is undecided, since the lowest states are too close to rank with confidence."]}, "run_times": {"this_property": ["Our DFT code, r²SCAN+U single point with Bader charges (8 atoms, 432 k-points, spin-polarised): 32 s on 4 vCPUs (AMD EPYC)."]}}